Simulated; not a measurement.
{"formula": "Ba2AlSbTe5", "space_group": "Pnma", "property": "electric field gradients and quadrupole couplings", "method": {"name": "r²SCAN+rVV10", "program": "dft", "known_error": "In our tests on 74 crystals, 83 quadrupole couplings of various elements lay typically 10% from the measured ones, and within 25% four times in five, though small ones can be far off."}, "notes": ["The gradients are for atoms at rest. Vzz is the tensor's principal value of largest size. A coupling is the size of eQVzz/h, for the isotope's tabulated quadrupole moment Q (Stone, IAEA, INDC(NDS)-0833, 2021). A site's number counts its element's sites in the structure's order.", "Spin–orbit coupling is left out, which can move the gradients at and beside Sb and Te. In our tests it moved some heavy elements' by next to nothing, and Bi's in Bi₂Se₃ by over half.", "The remaining notes are on the crystal's structure and ground state.", "The gap in r²SCAN+rVV10 is typically 20 to 30% too narrow, by our tests.", "With spin–orbit coupling a gap in r²SCAN+rVV10 is usually too narrow, so it needn't be nearer the real one than the gap without."], "caution": "Some of these results are doubtful; see the notes after them.", "structure": {"cell": {"a": 13.664, "b": 9.647, "c": 9.878}, "sites": [["Ba", "8d", 0.1744, 0.0079, 0.1225], ["Al", "4c", 0.3991, 0.25, 0.3331], ["Sb", "4c", 0.4672, 0.25, 0.9836], ["Te", "4c", 0.0071, 0.25, 0.9544], ["Te", "4c", 0.2148, 0.25, 0.3927], ["Te", "4c", 0.2771, 0.25, 0.8788], ["Te", "8d", 0.0608, 0.5337, 0.6794]], "relaxed_in": "r²SCAN+rVV10", "starting_structure": "a guess, made by putting other elements into another crystal's structure, and relaxing or resizing it with learned potentials"}, "values": {"sites": {"Ba": {"Vzz_1e21_V_per_m2": -1.68, "asymmetry": 0.77, "isotope": "137Ba", "quadrupole_coupling_size_MHz": 9.59, "highest_NQR_line_MHz": 5.24}, "Al": {"Vzz_1e21_V_per_m2": -1.0, "asymmetry": 0.8, "isotope": "27Al", "quadrupole_coupling_size_MHz": 3.56, "highest_NQR_line_MHz": 0.973}, "Sb": {"Vzz_1e21_V_per_m2": -14.8, "asymmetry": 0.42, "Vzz_axis": "at 34° to its shortest bond (to Te)", "isotope": "121Sb", "quadrupole_coupling_size_MHz": 195, "highest_NQR_line_MHz": 56.6}, "Te1": {"Vzz_1e21_V_per_m2": 19.2, "asymmetry": 0.14}, "Te2": {"Vzz_1e21_V_per_m2": 21.5, "asymmetry": 0.13}, "Te3": {"Vzz_1e21_V_per_m2": 50.0, "asymmetry": 0.02}, "Te4": {"Vzz_1e21_V_per_m2": -36.7, "asymmetry": 0.89}}}, "ground_state": {"method": "r²SCAN+rVV10", "program": "dft", "energy_above_hull_meV_per_atom": 0, "magnetic_order": "none"}, "notes_on_the_results": {"notes": ["By Löwdin's projections, Sb's p orbital along the axis of Vzz holds 1.01 electrons, and the two across it 0.87 each on average. These counts move charge from anions to cations, so they compare only between sites with like neighbours, and to about 0.03 electron. In our tests an imbalance of under 0.2 electron followed the gradient poorly.", "Where the asymmetry is near 1, Vzz's sign and axis say little.", "The remaining notes are on the crystal's structure and ground state.", "The ground state's band edges weren't searched for again with spin–orbit coupling, so its gap with that may be too wide."]}, "run_times": {"this_property": ["r²SCAN+rVV10 single point with electric field gradients (36 atoms, 36 k-points): 33 s on 16 vCPUs (AMD EPYC).", "r²SCAN+rVV10 single point (36 atoms, 36 k-points): 94 s on 16 vCPUs (Intel Xeon).", "Together these used 34 vCPU-minutes."]}}